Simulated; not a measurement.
{"material": "amorphous Ta₀.₆Zn₀.₄O₁.₉ on InAs", "family": "amorphous insulators on silicon, germanium and other cubic channels", "design": {"channel": "InAs", "host": "Ta", "guest": "Zn", "share": 0.4, "nitrogen": 0}, "what": "one periodic stack of amorphous Ta₀.₆Zn₀.₄O₁.₉ and InAs(001), with two interfaces", "formula": "In48Ta34Zn23As40O120", "method": "A stack is periodic, with two abrupt interfaces on InAs(001), and has no native oxide, interlayer, hydrogen or fixed charge. Both of the channel's faces end in In. The insulator has just enough extra anions to take the electrons of the faces' cut bonds. The insulator was melted and quenched between the faces by the learned potential PET-MAD, with every mass set to 25 u, under restraints that keep the channel whole, its back bonds free of anions, the anions apart and the film unpolarised. Then r²SCAN relaxed it for up to about eight steps at one k-point, with the channel's inner planes held, and lined up the two sides by the potentials at their atoms. The insulator's edges are medians over 6 cells of the glass alone, which PET-MAD quenched and r²SCAN relaxed. They are from PBE0 with 1/ε∞ of exact exchange, in one snapshot of PET-MAD's zero-point and 300 K vibrations. The channel's edges are HSE06's at r²SCAN's lattice, with the valence edge raised as spin–orbit coupling raises r²SCAN's. The code is our DFT code, but for the channel's lattice and spin–orbit shift and the glass's ε∞, which are VASP's.", "check_against_measurements": {"summary": "This method failed its check, against internal photoemission from one group on 12 channels and photoemission from seven groups on silicon. Between channels, a change in the insulator's conduction edge over the channel's valence edge was 0.68 eV off (root mean square), where 0.5 was allowed and predicting no change gives 0.70. A change of insulator was 0.69 eV off for electrons, against 0.64, and 0.87 for holes, against 0.92. Without silica, both were about twice as far off as predicting no change. Against internal photoemission, the conduction edges of insulators other than silica lay 0.5 eV too low on silicon, on average, and 0.5 eV too high on germanium. Barriers for holes were 0.7 eV too high on average, and Al₂O₃'s and HfO₂'s on silicon 0.9 to 2.3 eV too high. Nine of the alloy channels weren't compared, SiGe among them. The channel's gap, which the barrier for electrons subtracts, is unchecked, as are the density, the permittivity and the bonds.", "properties": {}}, "caveats": ["The potential feels no long-range field, and it sets where the ions near the interface end up, and so the interface's dipole. Melting eight pairs again in r²SCAN moved their mean barriers by up to 0.7 eV, and the standard errors leave that out.", "A stack has a gap if r²SCAN gives it over 0.3 eV at its one k-point. The others are averaged in, and the mean is unsound if they are the majority.", "By our own rule, a cell is partly crystallised if its cations' strongest Bragg peak is over half a perfect crystal's. Glassy ones have 0.15 to 0.4 of it, and some lie between.", "The hybrid's gaps of these glasses can miss those of real films by about 2 eV either way. Silica's is 9.9 eV against a measured 8.9 (Afanas'ev and Stesmans, 2000)."], "this_stack": {"electron_barrier_ev": 2.617, "hole_barrier_ev": 2.857, "r2scan_gap_at_one_k_point_ev": 1.231}, "mean_of_all_stacks": {"electron_barrier_ev": 2.693, "hole_barrier_ev": 2.781, "percent_with_a_gap": 100.0}, "partly_crystallised": false, "strongest_bragg_peak_of_the_cations": 0.197, "mean_atom_of_the_channel_faces": {"bonds_to_insulator_anions": 2.438, "bonds_to_insulator_cations": 0.188, "bonds_along_the_face": 0.0, "share_with_under_four_bonds": 0.0}, "largest_force_left_ev_angstrom": 0.092, "quench_ps": 15.0, "structure_from_learned_potential": {"lattice_angstrom": [[12.219, 0.0, 0.0], [0.0, 12.219, 0.0], [0.0, 0.0, 33.354]], "sites_fractional": [["In", 0.9791, 0.9935, 0.46], ["In", 0.2071, 0.2376, 0.4625], ["In", 0.9747, 0.4954, 0.4653], ["In", 0.2601, 0.7683, 0.4401], ["In", 0.4727, 0.9861, 0.4617], ["In", 0.7775, 0.2704, 0.4466], ["In", 0.4774, 0.4724, 0.4542], ["In", 0.7566, 0.7912, 0.4509], ["As", 0.1131, 0.3851, 0.4166], ["As", 0.3649, 0.133, 0.4173], ["As", 0.1134, 0.8882, 0.4048], ["As", 0.3837, 0.6208, 0.409], ["As", 0.6242, 0.3769, 0.4085], ["As", 0.8836, 0.1231, 0.4077], ["As", 0.6093, 0.89, 0.4093], ["As", 0.873, 0.6347, 0.4154], ["In", 0.0065, 0.2553, 0.3655], ["In", 0.2545, 0.0077, 0.366], ["In", 0.9997, 0.7477, 0.3649], ["In", 0.2467, 0.4973, 0.367], ["In", 0.496, 0.2447, 0.3671], ["In", 0.7491, 0.0029, 0.3649], ["In", 0.5041, 0.7514, 0.3641], ["In", 0.752, 0.5069, 0.3663], ["As", 0.125, 0.125, 0.3205], ["As", 0.375, 0.375, 0.3205], ["As", 0.125, 0.625, 0.3205], ["As", 0.375, 0.875, 0.3205], ["As", 0.625, 0.125, 0.3205], ["As", 0.875, 0.375, 0.3205], ["As", 0.625, 0.625, 0.3205], ["As", 0.875, 0.875, 0.3205], ["In", 0.0, 0.0, 0.2748], ["In", 0.25, 0.25, 0.2748], ["In", 0.0, 0.5, 0.2748], ["In", 0.25, 0.75, 0.2748], ["In", 0.5, 0.0, 0.2748], ["In", 0.75, 0.25, 0.2748], ["In", 0.5, 0.5, 0.2748], ["In", 0.75, 0.75, 0.2748], ["As", 0.125, 0.375, 0.229], ["As", 0.375, 0.125, 0.229], ["As", 0.125, 0.875, 0.229], ["As", 0.375, 0.625, 0.229], ["As", 0.625, 0.375, 0.229], ["As", 0.875, 0.125, 0.229], ["As", 0.625, 0.875, 0.229], ["As", 0.875, 0.625, 0.229], ["In", 0.0, 0.25, 0.1832], ["In", 0.25, 0.0, 0.1832], ["In", 0.0, 0.75, 0.1832], ["In", 0.25, 0.5, 0.1832], ["In", 0.5, 0.25, 0.1832], ["In", 0.75, 0.0, 0.1832], ["In", 0.5, 0.75, 0.1832], ["In", 0.75, 0.5, 0.1832], ["As", 0.125, 0.125, 0.1374], ["As", 0.375, 0.375, 0.1374], ["As", 0.125, 0.625, 0.1374], ["As", 0.375, 0.875, 0.1374], ["As", 0.625, 0.125, 0.1374], ["As", 0.875, 0.375, 0.1374], ["As", 0.625, 0.625, 0.1374], ["As", 0.875, 0.875, 0.1374], ["In", 0.0001, 0.0003, 0.0927], ["In", 0.2503, 0.2501, 0.0911], ["In", 0.9958, 0.5022, 0.0909], ["In", 0.2504, 0.7523, 0.091], ["In", 0.4965, 0.0049, 0.089], ["In", 0.7499, 0.2496, 0.0904], ["In", 0.5046, 0.4979, 0.0928], ["In", 0.7519, 0.7457, 0.0903], ["As", 0.1238, 0.3745, 0.0461], ["As", 0.3695, 0.1336, 0.0391], ["As", 0.1325, 0.89, 0.0478], ["As", 0.3899, 0.6292, 0.0489], ["As", 0.6338, 0.385, 0.0453], ["As", 0.8779, 0.1241, 0.0473], ["As", 0.6329, 0.8809, 0.0446], ["As", 0.8747, 0.6231, 0.0411], ["In", 0.0088, 0.2396, 0.0004], ["In", 0.2318, 0.0267, 0.9898], ["In", 0.998, 0.7705, 0.0033], ["In", 0.2428, 0.5196, 0.0079], ["In", 0.504, 0.2673, 0.0001], ["In", 0.7724, 0.9901, 0.999], ["In", 0.5046, 0.7686, 0.9977], ["In", 0.7666, 0.4828, 0.9912], ["Ta", 0.9903, 0.6346, 0.67], ["O", 0.1018, 0.1423, 0.7949], ["O", 0.1331, 0.1628, 0.7076], ["Zn", 0.7206, 0.0384, 0.5096], ["O", 0.7339, 0.1891, 0.7291], ["O", 0.5824, 0.7693, 0.832], ["O", 0.0702, 0.7766, 0.6654], ["O", 0.691, 0.8435, 0.5747], ["O", 0.3737, 0.6293, 0.8189], ["O", 0.2776, 0.3276, 0.8983], ["O", 0.1319, 0.7451, 0.8328], ["O", 0.8832, 0.3602, 0.4838], ["Ta", 0.1514, 0.4289, 0.9014], ["O", 0.3347, 0.2756, 0.6867], ["O", 0.3099, 0.0207, 0.9317], ["O", 0.9233, 0.263, 0.6788], ["O", 0.4563, 0.2325, 0.5413], ["O", 0.1421, 0.8733, 0.9527], ["Zn", 0.6581, 0.4902, 0.658], ["O", 0.5875, 0.6296, 0.6529], ["Ta", 0.0869, 0.8151, 0.6109], ["Ta", 0.6051, 0.1744, 0.697], ["O", 0.5319, 0.0111, 0.8017], ["O", 0.0709, 0.1205, 0.5783], ["O", 0.8378, 0.1897, 0.9105], ["O", 0.6391, 0.1489, 0.578], ["Ta", 0.2535, 0.7711, 0.958], ["O", 0.6454, 0.1612, 0.9875], ["O", 0.4839, 0.4637, 0.8837], ["Zn", 0.1503, 0.2505, 0.5798], ["Ta", 0.3654, 0.9175, 0.6346], ["Zn", 0.0101, 0.9832, 0.9478], ["O", 0.2039, 0.2858, 0.5248], ["O", 0.2234, 0.291, 0.7708], ["Ta", 0.8508, 0.1254, 0.6972], ["Ta", 0.6296, 0.7593, 0.6144], ["O", 0.8551, 0.6972, 0.6803], ["O", 0.3301, 0.8928, 0.4775], ["Zn", 0.454, 0.0215, 0.7483], ["Ta", 0.6001, 0.4101, 0.7654], ["O", 0.9118, 0.449, 0.5795], ["Ta", 0.0334, 0.8675, 0.8542], ["Zn", 0.5107, 0.0633, 0.5625], ["O", 0.9301, 0.4967, 0.6575], ["Zn", 0.6004, 0.6371, 0.7338], ["Zn", 0.4291, 0.63, 0.6695], ["Ta", 0.7859, 0.8232, 0.7069], ["O", 0.5334, 0.213, 0.6464], ["O", 0.12, 0.0927, 0.4765], ["O", 0.6185, 0.5697, 0.9675], ["O", 0.2285, 0.5641, 0.8787], ["O", 0.7599, 0.3796, 0.6382], ["O", 0.3293, 0.8424, 0.8305], ["O", 0.0142, 0.5327, 0.8803], ["Zn", 0.2542, 0.1526, 0.806], ["O", 0.9855, 0.9144, 0.5961], ["O", 0.0868, 0.1082, 0.9698], ["Ta", 0.992, 0.4416, 0.8244], ["O", 0.7076, 0.8279, 0.657], ["O", 0.9115, 0.8019, 0.7459], ["Zn", 0.052, 0.8615, 0.7497], ["O", 0.6926, 0.3287, 0.795], ["O", 0.7022, 0.3358, 0.9294], ["O", 0.465, 0.2574, 0.8506], ["O", 0.1749, 0.5391, 0.5835], ["O", 0.1752, 0.6743, 0.9896], ["O", 0.5627, 0.0051, 0.5128], ["O", 0.9907, 0.6693, 0.608], ["O", 0.1969, 0.4726, 0.9517], ["O", 0.0829, 0.3517, 0.622], ["O", 0.561, 0.0381, 0.7081], ["Ta", 0.7961, 0.0362, 0.8817], ["Zn", 0.4132, 0.3203, 0.6383], ["O", 0.0666, 0.8798, 0.4986], ["O", 0.6536, 0.122, 0.8776], ["O", 0.5523, 0.6514, 0.5735], ["Ta", 0.9246, 0.3547, 0.634], ["O", 0.3513, 0.8519, 0.9877], ["O", 0.4414, 0.4046, 0.7781], ["O", 0.2187, 0.8942, 0.6171], ["O", 0.9441, 0.1332, 0.7436], ["O", 0.33, 0.0796, 0.847], ["O", 0.9154, 0.7475, 0.5368], ["O", 0.4929, 0.8296, 0.623], ["Ta", 0.2096, 0.4649, 0.6252], ["O", 0.3652, 0.3627, 0.4785], ["O", 0.2941, 0.7787, 0.9004], ["Zn", 0.6085, 0.2458, 0.5272], ["O", 0.838, 0.1105, 0.8319], ["Ta", 0.4293, 0.3224, 0.8981], ["O", 0.1607, 0.9395, 0.872], ["O", 0.8388, 0.5033, 0.9295], ["Zn", 0.9198, 0.6663, 0.7721], ["Ta", 0.0696, 0.7311, 0.5163], ["O", 0.796, 0.5487, 0.5215], ["O", 0.5885, 0.8177, 0.943], ["O", 0.8774, 0.2332, 0.5964], ["O", 0.1172, 0.3726, 0.8478], ["O", 0.1952, 0.8791, 0.7356], ["O", 0.1425, 0.5478, 0.6697], ["Ta", 0.1458, 0.5156, 0.7349], ["O", 0.4481, 0.4071, 0.9557], ["Zn", 0.9613, 0.0749, 0.8], ["O", 0.6826, 0.7657, 0.7397], ["O", 0.3958, 0.4779, 0.549], ["O", 0.2367, 0.6597, 0.7462], ["O", 0.2946, 0.458, 0.7282], ["Ta", 0.6551, 0.6157, 0.5313], ["O", 0.7588, 0.6965, 0.9016], ["O", 0.1516, 0.7533, 0.562], ["O", 0.5071, 0.2143, 0.9306], ["Ta", 0.3158, 0.9619, 0.8817], ["Zn", 0.2042, 0.9714, 0.4902], ["Zn", 0.5227, 0.1154, 0.8447], ["Zn", 0.4759, 0.524, 0.5947], ["Ta", 0.9323, 0.084, 0.5937], ["O", 0.5949, 0.5485, 0.7911], ["O", 0.7237, 0.9059, 0.8699], ["O", 0.9182, 0.0605, 0.6495], ["Ta", 0.4791, 0.872, 0.8176], ["O", 0.3924, 0.6488, 0.9553], ["Ta", 0.3567, 0.308, 0.7415], ["Zn", 0.8211, 0.3789, 0.5357], ["O", 0.3996, 0.0206, 0.597], ["O", 0.0083, 0.5773, 0.52], ["O", 0.6972, 0.1824, 0.4886], ["O", 0.8415, 0.0318, 0.5519], ["O", 0.019, 0.6165, 0.7265], ["O", 0.9454, 0.9706, 0.8886], ["Ta", 0.0724, 0.2394, 0.7492], ["O", 0.4243, 0.8611, 0.7595], ["O", 0.9001, 0.5597, 0.8082], ["Ta", 0.6376, 0.7822, 0.8932], ["Ta", 0.3511, 0.3419, 0.5357], ["O", 0.6675, 0.7354, 0.4994], ["Ta", 0.6595, 0.2715, 0.612], ["O", 0.3539, 0.9979, 0.6813], ["O", 0.6492, 0.4814, 0.7178], ["O", 0.7443, 0.0329, 0.9381], ["O", 0.5502, 0.3975, 0.6203], ["O", 0.2905, 0.3295, 0.5979], ["O", 0.9794, 0.6879, 0.9465], ["Zn", 0.824, 0.8721, 0.546], ["Zn", 0.5221, 0.584, 0.8397], ["O", 0.5284, 0.2849, 0.7289], ["Zn", 0.8198, 0.2653, 0.817], ["O", 0.1081, 0.508, 0.7883], ["O", 0.8772, 0.3383, 0.9782], ["O", 0.8062, 0.9768, 0.7104], ["O", 0.445, 0.6537, 0.7272], ["O", 0.3595, 0.5162, 0.6378], ["Zn", 0.378, 0.5578, 0.7669], ["Ta", 0.4971, 0.5495, 0.9369], ["O", 0.7565, 0.6407, 0.5878], ["Ta", 0.8954, 0.599, 0.5665], ["O", 0.5401, 0.6521, 0.8919], ["O", 0.3576, 0.145, 0.7545], ["O", 0.6859, 0.3515, 0.5609], ["O", 0.9572, 0.3243, 0.7874], ["O", 0.5748, 0.5208, 0.5009], ["Ta", 0.312, 0.7837, 0.7288], ["Ta", 0.9095, 0.6325, 0.9046], ["O", 0.9399, 0.7501, 0.8661], ["O", 0.9064, 0.8995, 0.9777], ["O", 0.7253, 0.1685, 0.656], ["O", 0.0032, 0.9216, 0.8039], ["O", 0.0293, 0.3415, 0.9221], ["Ta", 0.6684, 0.1858, 0.9331], ["O", 0.4755, 0.926, 0.8734], ["O", 0.8766, 0.3682, 0.86], ["Zn", 0.2741, 0.1185, 0.698], ["O", 0.1524, 0.676, 0.4743], ["Ta", 0.2636, 0.6923, 0.8522], ["Ta", 0.8722, 0.3428, 0.9188], ["O", 0.3361, 0.774, 0.6734], ["O", 0.0796, 0.3826, 0.7221], ["O", 0.8252, 0.9243, 0.4824]]}, "structure_after_r2scan": {"lattice_angstrom": [[12.219, 0.0, 0.0], [0.0, 12.219, 0.0], [0.0, 0.0, 33.354]], "sites_fractional": [["In", 0.9809, 0.9893, 0.4625], ["In", 0.2085, 0.2347, 0.4661], ["In", 0.9799, 0.4933, 0.4668], ["In", 0.2566, 0.7624, 0.4433], ["In", 0.4723, 0.9784, 0.4642], ["In", 0.7758, 0.2696, 0.4492], ["In", 0.4688, 0.458, 0.4504], ["In", 0.7535, 0.7899, 0.4495], ["As", 0.115, 0.3808, 0.4183], ["As", 0.3642, 0.1284, 0.4197], ["As", 0.1133, 0.885, 0.4067], ["As", 0.3814, 0.6195, 0.41], ["As", 0.6241, 0.3694, 0.4076], ["As", 0.8834, 0.1217, 0.4104], ["As", 0.6076, 0.8925, 0.4087], ["As", 0.8732, 0.6316, 0.4168], ["In", 0.0054, 0.2537, 0.3666], ["In", 0.2531, 0.0059, 0.367], ["In", 0.9981, 0.746, 0.3658], ["In", 0.2446, 0.4966, 0.3673], ["In", 0.4925, 0.2392, 0.3671], ["In", 0.7503, 0.0044, 0.3652], ["In", 0.5027, 0.75, 0.3645], ["In", 0.7512, 0.5057, 0.3669], ["As", 0.125, 0.125, 0.3205], ["As", 0.375, 0.375, 0.3205], ["As", 0.125, 0.625, 0.3205], ["As", 0.375, 0.875, 0.3205], ["As", 0.625, 0.125, 0.3205], ["As", 0.875, 0.375, 0.3205], ["As", 0.625, 0.625, 0.3205], ["As", 0.875, 0.875, 0.3205], ["In", 0.0, 0.0, 0.2748], ["In", 0.25, 0.25, 0.2748], ["In", 0.0, 0.5, 0.2748], ["In", 0.25, 0.75, 0.2748], ["In", 0.5, 0.0, 0.2748], ["In", 0.75, 0.25, 0.2748], ["In", 0.5, 0.5, 0.2748], ["In", 0.75, 0.75, 0.2748], ["As", 0.125, 0.375, 0.229], ["As", 0.375, 0.125, 0.229], ["As", 0.125, 0.875, 0.229], ["As", 0.375, 0.625, 0.229], ["As", 0.625, 0.375, 0.229], ["As", 0.875, 0.125, 0.229], ["As", 0.625, 0.875, 0.229], ["As", 0.875, 0.625, 0.229], ["In", 0.0, 0.25, 0.1832], ["In", 0.25, 0.0, 0.1832], ["In", 0.0, 0.75, 0.1832], ["In", 0.25, 0.5, 0.1832], ["In", 0.5, 0.25, 0.1832], ["In", 0.75, 0.0, 0.1832], ["In", 0.5, 0.75, 0.1832], ["In", 0.75, 0.5, 0.1832], ["As", 0.125, 0.125, 0.1374], ["As", 0.375, 0.375, 0.1374], ["As", 0.125, 0.625, 0.1374], ["As", 0.375, 0.875, 0.1374], ["As", 0.625, 0.125, 0.1374], ["As", 0.875, 0.375, 0.1374], ["As", 0.625, 0.625, 0.1374], ["As", 0.875, 0.875, 0.1374], ["In", 0.0005, 0.0008, 0.0918], ["In", 0.2519, 0.2467, 0.0914], ["In", 0.9965, 0.4996, 0.0909], ["In", 0.2524, 0.7504, 0.0915], ["In", 0.4979, 0.0035, 0.0899], ["In", 0.7549, 0.2447, 0.09], ["In", 0.5089, 0.4933, 0.0933], ["In", 0.7531, 0.7444, 0.091], ["As", 0.1212, 0.3664, 0.0472], ["As", 0.3701, 0.1267, 0.0403], ["As", 0.1319, 0.8834, 0.0485], ["As", 0.3914, 0.6242, 0.0505], ["As", 0.6351, 0.3783, 0.0462], ["As", 0.8865, 0.1281, 0.0449], ["As", 0.6339, 0.8797, 0.0467], ["As", 0.8722, 0.6189, 0.0422], ["In", 0.0181, 0.2411, 0.9935], ["In", 0.2357, 0.0112, 0.9923], ["In", 0.9997, 0.7603, 0.0037], ["In", 0.2434, 0.5113, 0.0115], ["In", 0.5057, 0.2586, 0.0023], ["In", 0.7762, 0.9857, 0.0021], ["In", 0.5069, 0.7603, 0.0021], ["In", 0.7631, 0.4797, 0.9931], ["Ta", 1.0, 0.6208, 0.6734], ["O", 0.1082, 0.1241, 0.8008], ["O", 0.1441, 0.1416, 0.7131], ["Zn", 0.7253, 0.0326, 0.5106], ["O", 0.7433, 0.1749, 0.7317], ["O", 0.5869, 0.7462, 0.8322], ["O", 0.0879, 0.7569, 0.6686], ["O", 0.698, 0.8234, 0.5759], ["O", 0.3728, 0.6037, 0.8232], ["O", 0.2746, 0.3155, 0.9037], ["O", 0.134, 0.7297, 0.8365], ["O", 0.8771, 0.3663, 0.4857], ["Ta", 0.1451, 0.415, 0.9065], ["O", 0.3421, 0.2533, 0.691], ["O", 0.3164, 0.9958, 0.9347], ["O", 0.9318, 0.2496, 0.6817], ["O", 0.4572, 0.2199, 0.5435], ["O", 0.1365, 0.8513, 0.9531], ["Zn", 0.6696, 0.4743, 0.6637], ["O", 0.5855, 0.6024, 0.6503], ["Ta", 0.1009, 0.7973, 0.6135], ["Ta", 0.6133, 0.1541, 0.7005], ["O", 0.5389, 0.9915, 0.8055], ["O", 0.0834, 0.1075, 0.5817], ["O", 0.8329, 0.1758, 0.9143], ["O", 0.6424, 0.1345, 0.5814], ["Ta", 0.2514, 0.7524, 0.9607], ["O", 0.6423, 0.1482, 0.9896], ["O", 0.4846, 0.4487, 0.8874], ["Zn", 0.1536, 0.2428, 0.582], ["Ta", 0.3807, 0.897, 0.6385], ["Zn", 0.0143, 0.9722, 0.9497], ["O", 0.207, 0.283, 0.5288], ["O", 0.2319, 0.2686, 0.776], ["Ta", 0.8607, 0.1119, 0.6994], ["Ta", 0.6451, 0.7389, 0.6169], ["O", 0.8682, 0.6907, 0.684], ["O", 0.3297, 0.8861, 0.4808], ["Zn", 0.4609, 0.999, 0.7497], ["Ta", 0.6063, 0.3901, 0.7685], ["O", 0.9123, 0.4395, 0.583], ["Ta", 0.0379, 0.854, 0.8574], ["Zn", 0.515, 0.0495, 0.5652], ["O", 0.9373, 0.4837, 0.6612], ["Zn", 0.6052, 0.6258, 0.7492], ["Zn", 0.4403, 0.6101, 0.6758], ["Ta", 0.7917, 0.8091, 0.7112], ["O", 0.5397, 0.1916, 0.6509], ["O", 0.1203, 0.0892, 0.4807], ["O", 0.6082, 0.5625, 0.972], ["O", 0.223, 0.5504, 0.8841], ["O", 0.7674, 0.3623, 0.643], ["O", 0.3354, 0.8204, 0.833], ["O", 0.0103, 0.5139, 0.8853], ["Zn", 0.2625, 0.1271, 0.8098], ["O", 0.0037, 0.9032, 0.6014], ["O", 0.0943, 0.0959, 0.9708], ["Ta", 0.9958, 0.4257, 0.8279], ["O", 0.7078, 0.8093, 0.662], ["O", 0.917, 0.7878, 0.7507], ["Zn", 0.0583, 0.845, 0.7528], ["O", 0.6944, 0.3076, 0.7995], ["O", 0.6967, 0.3201, 0.931], ["O", 0.4584, 0.2437, 0.8527], ["O", 0.1922, 0.5316, 0.5891], ["O", 0.167, 0.6613, 0.9933], ["O", 0.5664, 0.9999, 0.5143], ["O", 0.0048, 0.6534, 0.6118], ["O", 0.1909, 0.4563, 0.9567], ["O", 0.0895, 0.3417, 0.6251], ["O", 0.576, 0.0159, 0.7126], ["Ta", 0.7961, 0.0202, 0.8843], ["Zn", 0.4192, 0.3015, 0.6424], ["O", 0.0633, 0.8726, 0.5014], ["O", 0.6507, 0.1054, 0.8796], ["O", 0.568, 0.6345, 0.573], ["Ta", 0.9309, 0.3416, 0.6364], ["O", 0.3465, 0.8343, 0.9912], ["O", 0.4483, 0.3853, 0.7812], ["O", 0.2369, 0.8691, 0.6196], ["O", 0.9523, 0.1167, 0.747], ["O", 0.346, 0.0526, 0.8494], ["O", 0.9158, 0.7382, 0.5433], ["O", 0.502, 0.806, 0.6255], ["Ta", 0.2208, 0.45, 0.6297], ["O", 0.3624, 0.3575, 0.482], ["O", 0.2952, 0.7623, 0.903], ["Zn", 0.6098, 0.2359, 0.5312], ["O", 0.8405, 0.0949, 0.8353], ["Ta", 0.4259, 0.3083, 0.9007], ["O", 0.1675, 0.9255, 0.8743], ["O", 0.8243, 0.4917, 0.9293], ["Zn", 0.925, 0.6513, 0.7763], ["Ta", 0.0664, 0.7229, 0.5184], ["O", 0.7823, 0.5517, 0.5309], ["O", 0.5877, 0.8023, 0.9473], ["O", 0.89, 0.2184, 0.6], ["O", 0.1172, 0.3563, 0.8528], ["O", 0.2026, 0.8596, 0.74], ["O", 0.1496, 0.5293, 0.6749], ["Ta", 0.1495, 0.4968, 0.7381], ["O", 0.4466, 0.392, 0.9587], ["Zn", 0.9644, 0.0593, 0.8034], ["O", 0.6918, 0.7506, 0.7453], ["O", 0.4126, 0.4631, 0.5562], ["O", 0.242, 0.6393, 0.7497], ["O", 0.2978, 0.4354, 0.733], ["Ta", 0.6402, 0.6058, 0.5244], ["O", 0.751, 0.6847, 0.9019], ["O", 0.1558, 0.7407, 0.5623], ["O", 0.5033, 0.1992, 0.9323], ["Ta", 0.3227, 0.9365, 0.8849], ["Zn", 0.2035, 0.966, 0.4924], ["Zn", 0.5227, 0.1052, 0.8446], ["Zn", 0.4941, 0.5111, 0.602], ["Ta", 0.9453, 0.0681, 0.5963], ["O", 0.6019, 0.5264, 0.7974], ["O", 0.7221, 0.8916, 0.8728], ["O", 0.9277, 0.0475, 0.6522], ["Ta", 0.4856, 0.8521, 0.8197], ["O", 0.376, 0.6257, 0.9578], ["Ta", 0.3636, 0.2862, 0.7456], ["Zn", 0.8227, 0.3733, 0.5387], ["O", 0.413, 0.0058, 0.6032], ["O", 0.0028, 0.5702, 0.5229], ["O", 0.7083, 0.1809, 0.4941], ["O", 0.8509, 0.02, 0.555], ["O", 0.0233, 0.5989, 0.7305], ["O", 0.9471, 0.9569, 0.8913], ["Ta", 0.0814, 0.2189, 0.754], ["O", 0.4316, 0.8401, 0.7625], ["O", 0.9032, 0.546, 0.8131], ["Ta", 0.6276, 0.7724, 0.8959], ["Ta", 0.3571, 0.3342, 0.5394], ["O", 0.6495, 0.7269, 0.4928], ["Ta", 0.6655, 0.2554, 0.6158], ["O", 0.3656, 0.9725, 0.6874], ["O", 0.6555, 0.4673, 0.7227], ["O", 0.7404, 0.0176, 0.9403], ["O", 0.5571, 0.3753, 0.6254], ["O", 0.2974, 0.3155, 0.6017], ["O", 0.9627, 0.6722, 0.9489], ["Zn", 0.8249, 0.8647, 0.5456], ["Zn", 0.5232, 0.5656, 0.8442], ["O", 0.5361, 0.2639, 0.7333], ["Zn", 0.8247, 0.2481, 0.8195], ["O", 0.1112, 0.4906, 0.7923], ["O", 0.8715, 0.3372, 0.9802], ["O", 0.8167, 0.9618, 0.7131], ["O", 0.4533, 0.6335, 0.7336], ["O", 0.3691, 0.4936, 0.645], ["Zn", 0.3784, 0.5356, 0.771], ["Ta", 0.4901, 0.5368, 0.94], ["O", 0.7771, 0.6348, 0.6056], ["Ta", 0.8942, 0.5929, 0.5734], ["O", 0.5289, 0.6428, 0.8956], ["O", 0.3666, 0.1237, 0.759], ["O", 0.692, 0.3374, 0.5657], ["O", 0.963, 0.3067, 0.7917], ["O", 0.5711, 0.4988, 0.4968], ["Ta", 0.3182, 0.7632, 0.7321], ["Ta", 0.9003, 0.62, 0.9051], ["O", 0.9422, 0.7373, 0.8686], ["O", 0.9092, 0.8939, 0.9812], ["O", 0.7335, 0.1508, 0.6592], ["O", 0.009, 0.9075, 0.8073], ["O", 0.0247, 0.3211, 0.9285], ["Ta", 0.664, 0.1688, 0.9348], ["O", 0.4844, 0.8903, 0.8781], ["O", 0.8774, 0.3519, 0.863], ["Zn", 0.2828, 0.0951, 0.7006], ["O", 0.1462, 0.6667, 0.4757], ["Ta", 0.2651, 0.6733, 0.8554], ["Ta", 0.8614, 0.3323, 0.9211], ["O", 0.3467, 0.752, 0.6774], ["O", 0.0859, 0.3614, 0.7272], ["O", 0.8242, 0.916, 0.485]]}, "definitions": "The barrier for holes is the channel's valence edge less the insulator's, and that for electrons is the insulator's conduction edge less the channel's. By our own rule, the glass's valence edge passes over one filled level for every 20 anions, which in oxides usually puts it 0.2 to 0.7 eV under the highest, and with nitrogen can put it further. Its conduction edge passes over up to as many empty levels that are spread over fewer than ten atoms.", "run_times": ["r²SCAN and HSE06 on the channel's crystal in our DFT code (8 atoms): 52 s on 16 vCPUs (AMD EPYC).", "melt, quench and vibrations of the glass with PET-MAD, 6 runs (107 atoms): 2,468 to 2,674 s each on 4 vCPUs (AMD EPYC).", "r²SCAN relaxation of the glass in our DFT code, 6 runs (107 atoms): 416 to 2,277 s each on 16 vCPUs (AMD EPYC, Intel Xeon).", "levels of the glass in our DFT code, once with HSE06 and twice with dielectric-dependent PBE0, 6 runs (107 atoms): 409 to 850 s each on 16 vCPUs (Intel Xeon).", "melt and quench of the insulator on the channel with PET-MAD, 10 runs (265 atoms): 716 to 1,541 s each on 16 vCPUs (AMD EPYC, Intel Xeon).", "r²SCAN relaxation of the stack in our DFT code, 10 runs (265 atoms): 433 to 1,535 s each on 16 vCPUs (AMD EPYC, Intel Xeon)."]}